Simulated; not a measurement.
{"formula": "Sr2Ti2O5", "space_group": "Cmmm", "property": "plasma frequency and Fermi velocity", "method": {"name": "r²SCAN+U (U = 1.4 eV on Ti)", "program": "The DFT code and BoltzTraP2 26.3.1", "known_error": "In our tests on 28 metals, its plasma frequencies missed the measured ones by 13% in the median and were mostly too high, most of all in the magnets Fe and FeSn, at 1.7 and 2.6 times the measured."}, "notes": ["These figures depend on the U, and this method can leave a real Mott insulator metallic.", "These are the figures of the magnetic order that is given, and can change much with that order.", "The remaining notes are on the crystal's structure and ground state.", "r²SCAN+U can choose the wrong magnetic order, or give one to a crystal that really has none.", "A U can give moments to a compound with one d electron that really has none, as it does the metal SrVO₃, and VO₂, whose ions really pair."], "caution": "Some of these results are doubtful; see the notes after them.", "values": {"plasma_frequency_eV": null, "rms_fermi_velocity_1e5_m_per_s": null, "resistivity_times_mean_free_path_1e-16_ohm_m2": null}, "structure": {"cell": {"a": 7.685, "b": 8.054, "c": 3.85}, "sites": [["Sr", "4i", 0, 0.2579, 0], ["Ti", "4h", 0.2467, 0, 0.5], ["O", "2c", 0.5, 0, 0.5], ["O", "4f", 0.25, 0.25, 0.5], ["O", "4g", 0.2077, 0, 0]], "relaxed_in": "r²SCAN+U (U = 1.4 eV on Ti)", "starting_structure": "a calculated one from the Materials Project"}, "ground_state": {"method": "r²SCAN+U", "program": "dft", "energy_above_hull_meV_per_atom": 79, "magnetic_order": "antiferromagnetic"}, "notes_on_the_results": {"notes": ["The sums over the Fermi surface are at 300 K, without spin–orbit coupling. The plasma frequency is Drude's, unscreened. All electrons are taken to have one mean free path λ, which isn't calculated. Correlations that make electrons heavier are left out. The figures below failed a check, so they are only a guide, and aren't given as values.", "The plasma frequency is 0.67 eV along b, 0.37 along a and 0.02 along c, with a root mean square of 0.44. The root-mean-square velocity is 3.09 × 10⁵ m/s. On their own k-mesh, these sums have 0.010 states per eV and atom at the Fermi level.", "The resistivity times λ is 384 × 10⁻¹⁶ Ω m² along b, 942 along a and over 100000 along c, with a harmonic mean of 817. A product of over 999 isn't given as a value, since it is only rough, and the k-mesh's noise can make it far too low.", "With under 0.02 states per eV and atom at the Fermi level the sums are unsure, since the k-meshes may miss or misjudge such small pockets of carriers. The valence and conduction bands overlap by next to nothing, if at all, so the number of carriers depends strongly on the temperature.", "A plasma frequency under 0.2 eV may be mostly the k-mesh's noise.", "A check of the slopes at some points suggests that the interpolation makes the plasma frequency about 4% too low.", "The remaining notes are on the crystal's structure and ground state.", "Another structure of this formula, one from the Materials Project in space group Cm, lies 16 meV per atom below the crystal.", "The lowest calculated mixture of competing phases rests on the fitted energy of Ti, with which that metal's compounds are usually off by 0.1 eV for each of its atoms, and seldom by over 0.3. Alloys and other metal-rich compounds of Ti are left out in r²SCAN+U, and one of them might lower the mixture.", "The crystal comes out as a metal with its U, which suits insulators: a U favours moments, and an order of charges or orbitals that would open a gap can be missed."]}, "run_times": {"this_property": ["r²SCAN+U single point with band energies, 34 runs (18 atoms, 400 k-points, spin-polarised): from 25 s (bands at 320 k-points) to 3.1 min (bands at 1,098 k-points) on 16 vCPUs, summing to 40 min.", "BoltzTraP2, band interpolation and Boltzmann transport, 5 runs (18 atoms, 6 bands): from 2 s (60 irreducible k-points) to 36 s (2,661 irreducible k-points) on 4 vCPUs (Intel Xeon), summing to 51 s.", "BoltzTraP2, band interpolation and Boltzmann transport, 2 runs (18 atoms, 6 bands): 3.6 min (7,356 irreducible k-points) and 14 min (15,377 irreducible k-points) on 32 vCPUs.", "Together these used 21 vCPU-hours."]}}